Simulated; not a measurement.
{"formula": "CrNiAl2", "space_group": "P4/mmm", "property": "magnetic ground state among collinear orders", "method": {"name": "r²SCAN", "program": "dft", "known_error": "On metals of V to Ni other than oxides and halides in our tests, it told rightly whether a magnet has a net moment or is an antiferromagnet in 82 of 96, made strong magnets' net moments 14% too large on average, and gave moments to 13 of 22 that have no magnetic order. Its competing phases and elements may have used any of our builds. Put on one zero, their energies agreed within 0.13 meV per atom in nine of ten, but about one magnetic run in fifty ended in another state."}, "notes": ["The moments are spins alone, and a site's is that within a sphere whose radius is about 0.4 of its atom's shortest bond.", "r²SCAN puts the magnetic metals Cr, Fe and Co too low in energy beside many of their compounds, so one that has been made can seem unstable, most of all where that element is among its competing phases.", "Plain r²SCAN's moments in the antiferromagnetic metals that we tested were about right where the measured ones are large, but 1 to 2 μB too high where those are about 2 μB or less. Plain r²SCAN also gives moments, small or large, to many metals that have no magnetic order."], "caution": "Some of these results are doubtful; see the notes after them.", "structure": {"cell": {"a": 4, "c": 3.218}, "sites": [["Cr", "1a", 0, 0, 0], ["Ni", "1c", 0.5, 0.5, 0], ["Al", "2e", 0, 0.5, 0.5]], "relaxed_in": "r²SCAN", "starting_structure": "a calculated one from the Alexandria database"}, "values": {"magnetic_order": "antiferromagnetic", "kind_of_order_is_decided_in_this_method": false, "net_moment_μB_per_formula_unit": 0.0, "site_moments_μB": {"Cr": [2.67, -2.67], "Ni": [0.3, -0.3]}, "list_of_orders": [{"order": "the ground state's order (spins opposed in all of the Cr–Cr pairs at 3.22 Å and none at 4.00 Å)", "energy_meV_per_magnetic_atom": -29}, {"order": "parallel spins", "energy_meV_per_magnetic_atom": 0}, {"order": "spins opposed in none of the Cr–Cr pairs at 3.22 Å and half at 4.00 Å", "energy_meV_per_magnetic_atom": 24}, {"order": "spins opposed in half of the Cr–Cr pairs at 3.22 Å and none at 4.00 Å", "energy_meV_per_magnetic_atom": 32}]}, "ground_state": {"method": "r²SCAN", "program": "dft", "energy_above_hull_meV_per_atom": 97}, "notes_on_the_results": {"notes": ["By their coarse meshes of k-points, the list's energies can be several meV off.", "Another structure of this formula, one built by analogy with a form of MnNiAl₂, in space group P4/mmm too but with its atoms arranged differently, lies 53 meV per atom below the crystal.", "The magnetic order is undecided, since the lowest states are too close to rank with confidence. One of them has a net moment of 2.1 μB per formula unit, and the values are for another. Spins are opposed in all of the Cr–Cr pairs at 3.22 Å and in none at 4.00 Å. The spins form alternating (001) layers, 3.2 Å apart.", "This is the lowest state found from 18 collinear starts. The list's distances and energies, per Cr, are from rougher runs with fewer k-points, on one structure close to the final one. With the two compared states relaxed and with the full k-points, this state lies 3.6 meV per Cr below parallel spins. The list leaves out further states, from +41 up."]}}